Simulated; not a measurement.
{"formula": "ScTiSb", "space_group": "P4/nmm", "property": "altermagnetism and spin splitting", "method": {"name": "r²SCAN", "program": "dft", "known_error": "Its classing of a given order agreed with a second analysis for all 137 antiferromagnets in our tests, so it is as sure as the calculated order and structure."}, "notes": ["In the calculated order, spins are opposed in half of the Ti–Ti pairs at 2.87 Å and in half at 4.06 Å. The real crystal's pattern can be another.", "The values leave out spin–orbit coupling.", "The remaining notes are on the crystal's structure and ground state.", "r²SCAN can give a metal moments that are too large, or that the real one lacks, and can choose the wrong order."], "caution": "The crystal's structure or ground state is in some doubt; see the notes after the results.", "values": {"is_altermagnet": false, "largest_spin_moment_within_a_sphere_μB": 0.67}, "structure": {"origin_choice": 2, "cell": {"a": 4.059, "c": 7.641}, "sites": [["Sc", "2c", 0.25, 0.25, 0.348], ["Ti", "2a", 0.75, 0.25, 0], ["Sb", "2c", 0.25, 0.25, 0.7343]], "relaxed_in": "r²SCAN", "starting_structure": "a calculated one from the Alexandria database"}, "ground_state": {"method": "r²SCAN", "program": "dft", "energy_above_hull_meV_per_atom": 0, "magnetic_order": "antiferromagnetic"}, "notes_on_the_results": {"notes": ["It isn't an altermagnet, since a translation takes one spin's atoms to the other's, which makes the two spins' bands the same at every k-point. None of the orders that were searched is one.", "The remaining notes are on the crystal's structure and ground state.", "In its magnetic order, a distortion strains the crystal by up to 0.8% and shifts atoms by up to 0.02 Å, which is averaged out in the structure that is given."]}}